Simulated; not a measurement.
{"formula": "ZrTi2Ga", "space_group": "P2/m", "property": "plasma frequency and Fermi velocity", "method": {"name": "r²SCAN", "program": "The DFT code and BoltzTraP2 26.3.1", "known_error": "In our tests on 28 metals, its plasma frequencies missed the measured ones by 13% in the median and were mostly too high, most of all in the magnets Fe and FeSn, at 1.7 and 2.6 times the measured."}, "notes": ["BoltzTraP2 interpolated the bands from 1040 irreducible k-points. The sums over the Fermi surface are at 300 K, without spin–orbit coupling. The plasma frequency is Drude's, unscreened. All electrons are taken to have one mean free path λ, which isn't calculated. Correlations that make electrons heavier are left out."], "structure": {"cell": {"a": 4.772, "b": 3.162, "c": 9.555, "beta": 93.05}, "sites": [["Zr", "2m", 0.2415, 0, 0.3906], ["Ti", "2m", 0.2866, 0, 0.8926], ["Ti", "2n", 0.1999, 0.5, 0.1232], ["Ga", "2n", 0.264, 0.5, 0.6612]], "relaxed_in": "r²SCAN", "starting_structure": "a calculated one from the Alexandria database"}, "values": {"plasma_frequency_eV": 2.35, "rms_fermi_velocity_1e5_m_per_s": 2.19, "resistivity_times_mean_free_path_1e-16_ohm_m2": 21.4, "lowest_plasma_frequency_eV": 1.61, "highest_plasma_frequency_eV": 3.23, "resistivity_times_mean_free_path_along_best_axis_1e-16_ohm_m2": 12.9, "resistivity_times_mean_free_path_along_worst_axis_1e-16_ohm_m2": 36.5}, "ground_state": {"method": "r²SCAN", "program": "dft", "energy_above_hull_meV_per_atom": 94, "magnetic_order": "none"}, "notes_on_the_results": {"notes": ["The plasma frequency is 3.23 eV along b, 1.87 at 13° from the normal to the ab plane and 1.61 at 13° from a, with a root mean square of 2.35. On their own k-mesh, these sums have 0.79 states per eV and atom at the Fermi level.", "The resistivity times λ is 12.9 × 10⁻¹⁶ Ω m² along b, 28.1 at 10° from the normal to the ab plane and 36.5 at 10° from a, with a harmonic mean of 21.4."]}, "run_times": {"this_property": ["r²SCAN single point with band energies, 5 runs (8 atoms, 288 k-points): from 11 s (bands at 150 k-points) to 33 s (bands at 1,040 k-points) on 16 vCPUs (Intel Xeon), summing to 99 s.", "BoltzTraP2, band interpolation and Boltzmann transport, 3 runs (8 atoms, 9 bands): from 4 s (150 irreducible k-points) to 6 s (1,040 irreducible k-points) on 4 vCPUs (Intel Xeon), summing to 14 s.", "Together these used 27 vCPU-minutes."]}}